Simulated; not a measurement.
{"material": "monolayer h-BN on Ru(10-10)", "family": "monolayer boron nitride on conductors", "design": {"channel": "h-BN", "contact": "Ru", "face": "(10-10)"}, "system": "monolayer h-BN on Ru(10-10)", "channel": "h-BN", "contact": "Ru", "contact_structure": "hcp", "contact_face": "(10-10)", "method": "One unstrained sheet on a slab of the contact, relaxed in r²SCAN+rVV10 by our DFT code, with 0.1 eV of Gaussian smearing, from a structure that the learned potential PET-MAD had chosen and relaxed. The free sheet's HSE06 band edges, with spin–orbit shifts from r²SCAN in VASP, are placed by the electrostatic potential at the sheet's innermost atoms. The values are the cells' weighted mean.", "check_against_measurements": {"summary": "Against published spectra on nine clean conductors (graphite, and faces of Cu, Ni, Pt, Ir, Rh and Ru, such as those of Fernandez et al.), the hole barriers were all too low, by 0.49 eV on average. The change from one contact to another was 0.40 eV off (root mean square), against 0.93 for predicting no change, or 0.39 against 0.52 without Ni. Rh counts at the upper of its two bands, and Ru at an upper band that was read by eye from a figure of Brugger et al. (2008). With the value that they state, the change is 1.14 eV off, against 1.44. A tenth measured contact gave no result. The other properties, the metallic compounds and the layered conductors but graphite weren't compared. These figures are from single relaxations, with no second start close to the contact.", "properties": {"hole barrier": {"bar": "missed, with an error in a change of 1.14 eV if Ru counts at its source's own value, against a bar of 0.40 and 1.44 for predicting no change, though the least resolved change rests on the 0.40 eV that its upper band gives", "least_change_taken_as_resolved": "0.4 eV"}}}, "known_limit": "A grown sheet's large moiré, with its tightly and loosely bound regions, isn't represented. Free h-BN's calculated conduction edge lies at Γ and near the vacuum level, so it is probably a diffuse state outside the sheet, which a contact would move. It was shifted rigidly all the same. The barrier to the sheet's own band at K is about 0.5 eV higher.", "limits": "This is an ideal, clean and static contact to an undoped sheet, unlike a metal that is evaporated straight onto one. The free sheet's edges are moved rigidly, which leaves out the contact's screening of the gap and the mixing of their states. Barriers read from transistors can be far lower. Only pure Fe, Co and Ni have spin, and no charge density wave is looked for, though a contact's free top layer can relax into one. The sheet can shift one thin slab's work function by up to about 0.3 eV.", "definitions": "The electron barrier is the sheet's conduction edge less the Fermi level, and the hole barrier the Fermi level less its valence edge. The spacing is between the two facing planes of atoms. The work of separation parts the two without letting either relax.", "free_sheet": {"structure": "honeycomb", "lattice_A": [2.499, 2.499], "ionisation_energy_eV": 6.576, "electron_affinity_eV": 0.955}, "values": {"electron_barrier_eV": 2.332, "hole_barrier_eV": 3.289, "work_function_of_slab_underside_eV": 4.881, "vacuum_level_change_on_adding_sheet_eV": -1.225, "rigid_work_of_separation_J_per_m2": 0.772, "spacing_between_outer_planes_A": 2.653}, "cells": [{"contact_thickness": "8 planes", "contact_strains": [0.0139, -0.0176], "area_A2": 102.79, "weight": 0.5, "values": {"electron_barrier_eV": 2.309, "hole_barrier_eV": 3.311, "work_function_of_slab_underside_eV": 4.875, "vacuum_level_change_on_adding_sheet_eV": -1.242, "rigid_work_of_separation_J_per_m2": 0.786, "spacing_between_outer_planes_A": 2.658}, "largest_force_eV_per_A": 0.022, "structure_from_learned_potential": {"cell_A": [[-2.499, 8.658, 0.0], [-11.247, -2.165, 0.0], [0.0, 0.0, 24.654]], "symbols": ["B", "N", "B", "N", "B", "N", "B", "N", "B", "N", "B", "N", "B", "N", "B", "N", "B", "N", "B", "N", "B", "N", "B", "N", "B", "N", "B", "N", "B", "N", "B", "N", "B", "N", "B", "N", "B", "N", "Ru", "Ru", "Ru", "Ru", "Ru", "Ru", "Ru", "Ru", "Ru", "Ru", "Ru", "Ru", "Ru", "Ru", "Ru", "Ru", "Ru", "Ru", "Ru", "Ru", "Ru", "Ru", "Ru", "Ru", "Ru", "Ru", "Ru", "Ru", "Ru", "Ru", "Ru", "Ru", "Ru", "Ru", "Ru", "Ru", "Ru", "Ru", "Ru", "Ru", "Ru", "Ru", "Ru", "Ru", "Ru", "Ru", "Ru", "Ru", "Ru", "Ru", "Ru", "Ru", "Ru", "Ru", "Ru", "Ru", "Ru", "Ru", "Ru", "Ru", "Ru", "Ru", "Ru", "Ru", "Ru", "Ru", "Ru", "Ru", "Ru", "Ru", "Ru", "Ru"], "positions_A": [[-15.682, 4.319, 17.163], [-15.709, 5.766, 17.01], [-16.936, 6.497, 17.311], [-16.914, 7.937, 17.374], [-18.158, 8.666, 17.506], [-18.154, 10.113, 17.48], [-13.186, 4.32, 16.817], [-13.17, 5.787, 16.79], [-14.443, 6.518, 16.858], [-14.418, 7.946, 17.12], [-15.678, 8.645, 17.128], [-15.688, 10.091, 16.969], [-16.936, 10.827, 17.148], [-16.912, 12.273, 17.112], [-10.636, 4.349, 17.032], [-10.662, 5.783, 17.199], [-11.884, 6.506, 16.917], [-11.89, 7.962, 17.02], [-13.171, 8.673, 17.07], [-13.16, 10.106, 17.191], [-14.396, 10.807, 16.891], [-14.395, 12.267, 16.831], [-8.155, 4.338, 17.488], [-8.173, 5.782, 17.567], [-9.422, 6.501, 17.432], [-9.42, 7.941, 17.534], [-10.647, 8.677, 17.326], [-10.669, 10.112, 17.488], [-11.907, 10.822, 17.284], [-11.896, 12.277, 17.248], [-5.659, 4.336, 17.562], [-5.662, 5.777, 17.487], [-6.915, 6.502, 17.546], [-6.912, 7.946, 17.57], [-8.164, 8.663, 17.6], [-8.163, 10.11, 17.634], [-9.417, 10.836, 17.605], [-9.412, 12.276, 17.654], [-4.748, 7.275, 14.632], [-2.338, 3.579, 14.63], [0.066, -0.111, 14.617], [-6.946, 5.77, 14.564], [-4.593, 2.166, 14.556], [-9.14, 4.284, 14.595], [-6.801, 0.716, 14.556], [-11.457, 2.974, 14.631], [-9.046, -0.7, 14.634], [-2.461, 6.111, 13.861], [-11.314, 0.359, 13.869], [-11.413, 5.431, 13.845], [-4.648, 4.698, 13.876], [-2.273, 1.089, 13.869], [-6.869, 3.241, 13.893], [-4.513, -0.357, 13.895], [-9.11, 1.801, 13.878], [-9.234, 6.851, 13.879], [-3.61, 7.937, 12.36], [-12.497, 2.165, 12.36], [-10.137, -1.443, 12.36], [-5.832, 6.494, 12.36], [-3.471, 2.886, 12.36], [-8.054, 5.051, 12.36], [-5.693, 1.443, 12.36], [-10.275, 3.608, 12.36], [-7.915, 0.0, 12.36], [-12.567, 4.69, 11.578], [-10.206, 1.082, 11.578], [-10.345, 6.133, 11.578], [-3.541, 5.411, 11.578], [-1.18, 1.804, 11.578], [-5.763, 3.968, 11.578], [-3.402, 0.361, 11.578], [-7.984, 2.525, 11.578], [-5.624, -1.082, 11.578], [-11.247, -2.165, 9.97], [-11.386, 2.886, 9.97], [-9.026, -0.722, 9.97], [-4.721, 7.215, 9.97], [-2.361, 3.608, 9.97], [-6.943, 5.772, 9.97], [-4.582, 2.165, 9.97], [-9.165, 4.329, 9.97], [-6.804, 0.722, 9.97], [-11.456, 5.411, 9.197], [-9.095, 1.804, 9.197], [-9.234, 6.854, 9.197], [-2.43, 6.133, 9.197], [-11.317, 0.361, 9.197], [-4.652, 4.69, 9.197], [-2.291, 1.082, 9.197], [-6.873, 3.247, 9.197], [-4.513, -0.361, 9.197], [-10.137, -1.443, 7.669], [-10.275, 3.608, 7.669], [-7.915, 0.0, 7.669], [-3.61, 7.937, 7.669], [-12.497, 2.165, 7.669], [-5.832, 6.494, 7.669], [-3.471, 2.886, 7.669], [-8.054, 5.051, 7.669], [-5.693, 1.443, 7.669], [-10.345, 6.133, 7.0], [-7.984, 2.525, 7.0], [-5.624, -1.082, 7.0], [-12.567, 4.69, 7.0], [-10.206, 1.082, 7.0], [-3.541, 5.411, 7.0], [-1.18, 1.804, 7.0], [-5.763, 3.968, 7.0], [-3.402, 0.361, 7.0]]}, "structure_after_dft": {"cell_A": [[-2.499, 8.658, 0.0], [-11.247, -2.165, 0.0], [0.0, 0.0, 24.654]], "symbols": ["B", "N", "B", "N", "B", "N", "B", "N", "B", "N", "B", "N", "B", "N", "B", "N", "B", "N", "B", "N", "B", "N", "B", "N", "B", "N", "B", "N", "B", "N", "B", "N", "B", "N", "B", "N", "B", "N", "Ru", "Ru", "Ru", "Ru", "Ru", "Ru", "Ru", "Ru", "Ru", "Ru", "Ru", "Ru", "Ru", "Ru", "Ru", "Ru", "Ru", "Ru", "Ru", "Ru", "Ru", "Ru", "Ru", "Ru", "Ru", "Ru", "Ru", "Ru", "Ru", "Ru", "Ru", "Ru", "Ru", "Ru", "Ru", "Ru", "Ru", "Ru", "Ru", "Ru", "Ru", "Ru", "Ru", "Ru", "Ru", "Ru", "Ru", "Ru", "Ru", "Ru", "Ru", "Ru", "Ru", "Ru", "Ru", "Ru", "Ru", "Ru", "Ru", "Ru", "Ru", "Ru", "Ru", "Ru", "Ru", "Ru", "Ru", "Ru", "Ru", "Ru", "Ru", "Ru"], "positions_A": [[-15.685, 4.331, 17.203], [-15.715, 5.776, 17.06], [-16.947, 6.506, 17.332], [-16.928, 7.948, 17.38], [-18.173, 8.676, 17.487], [-18.17, 10.122, 17.469], [-13.194, 4.338, 16.884], [-13.188, 5.8, 16.824], [-14.458, 6.533, 16.906], [-14.428, 7.961, 17.169], [-15.686, 8.661, 17.16], [-15.702, 10.107, 16.992], [-16.943, 10.844, 17.186], [-16.914, 12.29, 17.19], [-10.653, 4.365, 16.988], [-10.682, 5.792, 17.206], [-11.903, 6.516, 16.929], [-11.908, 7.972, 17.016], [-13.182, 8.688, 17.107], [-13.171, 10.122, 17.203], [-14.412, 10.816, 16.895], [-14.412, 12.279, 16.838], [-8.16, 4.35, 17.393], [-8.184, 5.792, 17.492], [-9.438, 6.51, 17.392], [-9.433, 7.951, 17.482], [-10.661, 8.687, 17.282], [-10.68, 10.124, 17.43], [-11.919, 10.836, 17.233], [-11.901, 12.293, 17.14], [-5.677, 4.343, 17.518], [-5.681, 5.785, 17.452], [-6.931, 6.515, 17.511], [-6.927, 7.954, 17.567], [-8.178, 8.67, 17.551], [-8.179, 10.118, 17.567], [-9.43, 10.846, 17.531], [-9.428, 12.283, 17.59], [-4.755, 7.284, 14.605], [-2.334, 3.571, 14.613], [0.072, -0.122, 14.599], [-6.944, 5.769, 14.569], [-4.595, 2.167, 14.557], [-9.133, 4.249, 14.609], [-6.793, 0.715, 14.561], [-11.471, 2.999, 14.604], [-9.061, -0.685, 14.622], [-2.47, 6.106, 13.849], [-11.315, 0.361, 13.87], [-11.398, 5.449, 13.848], [-4.648, 4.693, 13.89], [-2.277, 1.097, 13.872], [-6.87, 3.245, 13.889], [-4.511, -0.36, 13.887], [-9.11, 1.795, 13.876], [-9.235, 6.85, 13.887], [-3.61, 7.937, 12.367], [-12.497, 2.165, 12.367], [-10.137, -1.443, 12.367], [-5.832, 6.494, 12.367], [-3.471, 2.886, 12.367], [-8.054, 5.051, 12.367], [-5.693, 1.443, 12.367], [-10.275, 3.608, 12.367], [-7.915, 0.0, 12.367], [-12.567, 4.69, 11.603], [-10.206, 1.082, 11.603], [-10.345, 6.133, 11.603], [-3.541, 5.411, 11.603], [-1.18, 1.804, 11.603], [-5.763, 3.968, 11.603], [-3.402, 0.361, 11.603], [-7.984, 2.525, 11.603], [-5.624, -1.082, 11.603], [-11.247, -2.165, 9.966], [-11.386, 2.886, 9.966], [-9.026, -0.722, 9.966], [-4.721, 7.215, 9.966], [-2.361, 3.608, 9.966], [-6.943, 5.772, 9.966], [-4.582, 2.165, 9.966], [-9.165, 4.329, 9.966], [-6.804, 0.722, 9.966], [-11.456, 5.411, 9.211], [-9.095, 1.804, 9.211], [-9.234, 6.854, 9.211], [-2.43, 6.133, 9.211], [-11.317, 0.361, 9.211], [-4.652, 4.69, 9.211], [-2.291, 1.082, 9.211], [-6.873, 3.247, 9.211], [-4.513, -0.361, 9.211], [-10.137, -1.443, 7.668], [-10.275, 3.608, 7.668], [-7.915, 0.0, 7.668], [-3.61, 7.937, 7.668], [-12.497, 2.165, 7.668], [-5.832, 6.494, 7.668], [-3.471, 2.886, 7.668], [-8.054, 5.051, 7.668], [-5.693, 1.443, 7.668], [-10.345, 6.133, 7.008], [-7.984, 2.525, 7.008], [-5.624, -1.082, 7.008], [-12.567, 4.69, 7.008], [-10.206, 1.082, 7.008], [-3.541, 5.411, 7.008], [-1.18, 1.804, 7.008], [-5.763, 3.968, 7.008], [-3.402, 0.361, 7.008]]}}, {"contact_thickness": "10 planes", "contact_strains": [0.0139, -0.0176], "area_A2": 102.79, "weight": 0.5, "values": {"electron_barrier_eV": 2.355, "hole_barrier_eV": 3.266, "work_function_of_slab_underside_eV": 4.887, "vacuum_level_change_on_adding_sheet_eV": -1.207, "rigid_work_of_separation_J_per_m2": 0.758, "spacing_between_outer_planes_A": 2.648}, "largest_force_eV_per_A": 0.013, "structure_from_learned_potential": {"cell_A": [[-2.499, 8.658, 0.0], [-11.247, -2.165, 0.0], [0.0, 0.0, 27.006]], "symbols": ["B", "N", "B", "N", "B", "N", "B", "N", "B", "N", "B", "N", "B", "N", "B", "N", "B", "N", "B", "N", "B", "N", "B", "N", "B", "N", "B", "N", "B", "N", "B", "N", "B", "N", "B", "N", "B", "N", "Ru", "Ru", "Ru", "Ru", "Ru", "Ru", "Ru", "Ru", "Ru", "Ru", "Ru", "Ru", "Ru", "Ru", "Ru", "Ru", "Ru", "Ru", "Ru", "Ru", "Ru", "Ru", "Ru", "Ru", "Ru", "Ru", "Ru", "Ru", "Ru", "Ru", "Ru", "Ru", "Ru", "Ru", "Ru", "Ru", "Ru", "Ru", "Ru", "Ru", "Ru", "Ru", "Ru", "Ru", "Ru", "Ru", "Ru", "Ru", "Ru", "Ru", "Ru", "Ru", "Ru", "Ru", "Ru", "Ru", "Ru", "Ru", "Ru", "Ru", "Ru", "Ru", "Ru", "Ru", "Ru", "Ru", "Ru", "Ru", "Ru", "Ru", "Ru", "Ru", "Ru", "Ru", "Ru", "Ru", "Ru", "Ru", "Ru", "Ru", "Ru", "Ru", "Ru", "Ru", "Ru", "Ru", "Ru", "Ru", "Ru", "Ru"], "positions_A": [[-15.679, 4.318, 19.52], [-15.706, 5.765, 19.369], [-16.934, 6.496, 19.666], [-16.912, 7.935, 19.726], [-18.156, 8.665, 19.858], [-18.152, 10.112, 19.832], [-13.184, 4.319, 19.171], [-13.168, 5.786, 19.143], [-14.441, 6.516, 19.216], [-14.416, 7.944, 19.472], [-15.676, 8.644, 19.482], [-15.686, 10.09, 19.32], [-16.934, 10.826, 19.5], [-16.91, 12.272, 19.465], [-10.635, 4.347, 19.385], [-10.661, 5.781, 19.549], [-11.882, 6.504, 19.268], [-11.888, 7.96, 19.371], [-13.168, 8.672, 19.42], [-13.157, 10.104, 19.538], [-14.394, 10.806, 19.24], [-14.394, 12.266, 19.185], [-8.153, 4.336, 19.843], [-8.171, 5.78, 19.92], [-9.42, 6.499, 19.783], [-9.418, 7.939, 19.884], [-10.645, 8.675, 19.678], [-10.666, 10.11, 19.839], [-11.905, 10.821, 19.633], [-11.894, 12.276, 19.6], [-5.656, 4.335, 19.913], [-5.66, 5.775, 19.839], [-6.913, 6.5, 19.899], [-6.91, 7.944, 19.922], [-8.162, 8.662, 19.951], [-8.161, 10.108, 19.986], [-9.414, 10.834, 19.957], [-9.41, 12.275, 20.006], [-4.748, 7.274, 16.978], [-2.338, 3.579, 16.979], [0.066, -0.111, 16.965], [-6.947, 5.77, 16.913], [-4.593, 2.166, 16.905], [-9.14, 4.283, 16.944], [-6.802, 0.715, 16.905], [-11.457, 2.974, 16.98], [-9.046, -0.7, 16.982], [-2.461, 6.11, 16.208], [-11.314, 0.359, 16.216], [-11.413, 5.431, 16.192], [-4.648, 4.697, 16.224], [-2.272, 1.088, 16.216], [-6.869, 3.24, 16.241], [-4.512, -0.356, 16.242], [-9.11, 1.801, 16.225], [-9.234, 6.851, 16.227], [-3.61, 7.937, 14.711], [-12.497, 2.165, 14.711], [-10.137, -1.443, 14.711], [-5.832, 6.494, 14.711], [-3.471, 2.886, 14.711], [-8.054, 5.051, 14.711], [-5.693, 1.443, 14.711], [-10.275, 3.608, 14.711], [-7.915, 0.0, 14.711], [-12.567, 4.69, 13.917], [-10.206, 1.082, 13.917], [-10.345, 6.133, 13.917], [-3.541, 5.411, 13.917], [-1.18, 1.804, 13.917], [-5.763, 3.968, 13.917], [-3.402, 0.361, 13.917], [-7.984, 2.525, 13.917], [-5.624, -1.082, 13.917], [-11.247, -2.165, 12.335], [-11.386, 2.886, 12.335], [-9.026, -0.722, 12.335], [-4.721, 7.215, 12.335], [-2.361, 3.608, 12.335], [-6.943, 5.772, 12.335], [-4.582, 2.165, 12.335], [-9.165, 4.329, 12.335], [-6.804, 0.722, 12.335], [-11.456, 5.411, 11.567], [-9.095, 1.804, 11.567], [-9.234, 6.854, 11.567], [-2.43, 6.133, 11.567], [-11.317, 0.361, 11.567], [-4.652, 4.69, 11.567], [-2.291, 1.082, 11.567], [-6.873, 3.247, 11.567], [-4.513, -0.361, 11.567], [-10.137, -1.443, 9.979], [-10.275, 3.608, 9.979], [-7.915, 0.0, 9.979], [-3.61, 7.937, 9.979], [-12.497, 2.165, 9.979], [-5.832, 6.494, 9.979], [-3.471, 2.886, 9.979], [-8.054, 5.051, 9.979], [-5.693, 1.443, 9.979], [-10.345, 6.133, 9.194], [-7.984, 2.525, 9.194], [-5.624, -1.082, 9.194], [-12.567, 4.69, 9.194], [-10.206, 1.082, 9.194], [-3.541, 5.411, 9.194], [-1.18, 1.804, 9.194], [-5.763, 3.968, 9.194], [-3.402, 0.361, 9.194], [-9.026, -0.722, 7.668], [-9.165, 4.329, 7.668], [-6.804, 0.722, 7.668], [-11.247, -2.165, 7.668], [-11.386, 2.886, 7.668], [-4.721, 7.215, 7.668], [-2.361, 3.608, 7.668], [-6.943, 5.772, 7.668], [-4.582, 2.165, 7.668], [-9.234, 6.854, 7.0], [-6.873, 3.247, 7.0], [-4.513, -0.361, 7.0], [-11.456, 5.411, 7.0], [-9.095, 1.804, 7.0], [-2.43, 6.133, 7.0], [-11.317, 0.361, 7.0], [-4.652, 4.69, 7.0], [-2.291, 1.082, 7.0]]}, "structure_after_dft": {"cell_A": [[-2.499, 8.658, 0.0], [-11.247, -2.165, 0.0], [0.0, 0.0, 27.006]], "symbols": ["B", "N", "B", "N", "B", "N", "B", "N", "B", "N", "B", "N", "B", "N", "B", "N", "B", "N", "B", "N", "B", "N", "B", "N", "B", "N", "B", "N", "B", "N", "B", "N", "B", "N", "B", "N", "B", "N", "Ru", "Ru", "Ru", "Ru", "Ru", "Ru", "Ru", "Ru", "Ru", "Ru", "Ru", "Ru", "Ru", "Ru", "Ru", "Ru", "Ru", "Ru", "Ru", "Ru", "Ru", "Ru", "Ru", "Ru", "Ru", "Ru", "Ru", "Ru", "Ru", "Ru", "Ru", "Ru", "Ru", "Ru", "Ru", "Ru", "Ru", "Ru", "Ru", "Ru", "Ru", "Ru", "Ru", "Ru", "Ru", "Ru", "Ru", "Ru", "Ru", "Ru", "Ru", "Ru", "Ru", "Ru", "Ru", "Ru", "Ru", "Ru", "Ru", "Ru", "Ru", "Ru", "Ru", "Ru", "Ru", "Ru", "Ru", "Ru", "Ru", "Ru", "Ru", "Ru", "Ru", "Ru", "Ru", "Ru", "Ru", "Ru", "Ru", "Ru", "Ru", "Ru", "Ru", "Ru", "Ru", "Ru", "Ru", "Ru", "Ru", "Ru"], "positions_A": [[-15.686, 4.329, 19.561], [-15.716, 5.774, 19.416], [-16.947, 6.504, 19.686], [-16.929, 7.946, 19.726], [-18.174, 8.673, 19.836], [-18.171, 10.119, 19.818], [-13.195, 4.336, 19.234], [-13.188, 5.798, 19.169], [-14.46, 6.529, 19.25], [-14.429, 7.959, 19.504], [-15.688, 8.658, 19.502], [-15.704, 10.105, 19.339], [-16.944, 10.842, 19.537], [-16.916, 12.288, 19.541], [-10.653, 4.363, 19.319], [-10.681, 5.791, 19.538], [-11.904, 6.514, 19.266], [-11.908, 7.97, 19.354], [-13.183, 8.686, 19.443], [-13.171, 10.12, 19.536], [-14.414, 10.814, 19.232], [-14.414, 12.278, 19.18], [-8.16, 4.348, 19.732], [-8.184, 5.791, 19.833], [-9.438, 6.508, 19.729], [-9.433, 7.949, 19.82], [-10.66, 8.686, 19.614], [-10.68, 10.123, 19.767], [-11.919, 10.834, 19.57], [-11.9, 12.291, 19.476], [-5.678, 4.34, 19.871], [-5.68, 5.783, 19.811], [-6.931, 6.513, 19.862], [-6.928, 7.952, 19.92], [-8.178, 8.668, 19.902], [-8.18, 10.116, 19.926], [-9.431, 10.844, 19.88], [-9.428, 12.281, 19.937], [-4.753, 7.276, 16.959], [-2.334, 3.566, 16.963], [0.07, -0.119, 16.951], [-6.945, 5.769, 16.926], [-4.596, 2.167, 16.916], [-9.136, 4.253, 16.966], [-6.792, 0.715, 16.918], [-11.471, 2.994, 16.958], [-9.061, -0.683, 16.97], [-2.473, 6.108, 16.191], [-11.316, 0.361, 16.212], [-11.394, 5.447, 16.19], [-4.65, 4.699, 16.23], [-2.277, 1.096, 16.212], [-6.871, 3.241, 16.229], [-4.509, -0.355, 16.229], [-9.11, 1.796, 16.216], [-9.231, 6.846, 16.227], [-3.61, 7.937, 14.71], [-12.497, 2.165, 14.71], [-10.137, -1.443, 14.71], [-5.832, 6.494, 14.71], [-3.471, 2.886, 14.71], [-8.054, 5.051, 14.71], [-5.693, 1.443, 14.71], [-10.275, 3.608, 14.71], [-7.915, 0.0, 14.71], [-12.567, 4.69, 13.928], [-10.206, 1.082, 13.928], [-10.345, 6.133, 13.928], [-3.541, 5.411, 13.928], [-1.18, 1.804, 13.928], [-5.763, 3.968, 13.928], [-3.402, 0.361, 13.928], [-7.984, 2.525, 13.928], [-5.624, -1.082, 13.928], [-11.247, -2.165, 12.341], [-11.386, 2.886, 12.341], [-9.026, -0.722, 12.341], [-4.721, 7.215, 12.341], [-2.361, 3.608, 12.341], [-6.943, 5.772, 12.341], [-4.582, 2.165, 12.341], [-9.165, 4.329, 12.341], [-6.804, 0.722, 12.341], [-11.456, 5.411, 11.578], [-9.095, 1.804, 11.578], [-9.234, 6.854, 11.578], [-2.43, 6.133, 11.578], [-11.317, 0.361, 11.578], [-4.652, 4.69, 11.578], [-2.291, 1.082, 11.578], [-6.873, 3.247, 11.578], [-4.513, -0.361, 11.578], [-10.137, -1.443, 10.001], [-10.275, 3.608, 10.001], [-7.915, 0.0, 10.001], [-3.61, 7.937, 10.001], [-12.497, 2.165, 10.001], [-5.832, 6.494, 10.001], [-3.471, 2.886, 10.001], [-8.054, 5.051, 10.001], [-5.693, 1.443, 10.001], [-10.345, 6.133, 9.227], [-7.984, 2.525, 9.227], [-5.624, -1.082, 9.227], [-12.567, 4.69, 9.227], [-10.206, 1.082, 9.227], [-3.541, 5.411, 9.227], [-1.18, 1.804, 9.227], [-5.763, 3.968, 9.227], [-3.402, 0.361, 9.227], [-9.026, -0.722, 7.679], [-9.165, 4.329, 7.679], [-6.804, 0.722, 7.679], [-11.247, -2.165, 7.679], [-11.386, 2.886, 7.679], [-4.721, 7.215, 7.679], [-2.361, 3.608, 7.679], [-6.943, 5.772, 7.679], [-4.582, 2.165, 7.679], [-9.234, 6.854, 7.009], [-6.873, 3.247, 7.009], [-4.513, -0.361, 7.009], [-11.456, 5.411, 7.009], [-9.095, 1.804, 7.009], [-2.43, 6.133, 7.009], [-11.317, 0.361, 7.009], [-4.652, 4.69, 7.009], [-2.291, 1.082, 7.009]]}}], "notes_on_the_results": {"notes": ["in the first cell, the atoms of the sheet's lowest plane lie from 2.23 to 3.00 Å over the contact's top plane, and the barriers are means over places that differ by up to 0.61 eV", "in the second cell, the atoms of the sheet's lowest plane lie from 2.22 to 2.99 Å over the contact's top plane, and the barriers are means over places that differ by up to 0.62 eV"]}, "run_times": ["starting structure from the learned potential PET-MAD, 2 runs (110 to 128 atoms): 155 to 168 s each on 16 vCPUs (AMD EPYC).", "r²SCAN+rVV10 relaxation in our DFT code, 2 runs (110 to 128 atoms): 242 to 269 s each on 60 vCPUs (AMD EPYC).", "r²SCAN+rVV10 single point in our DFT code, 2 runs (110 to 128 atoms): 137 to 164 s each on 60 vCPUs (AMD EPYC).", "r²SCAN+rVV10 single points on the whole and its two parts in our DFT code, 2 runs (110 to 128 atoms): 119 to 234 s each on 60 vCPUs (AMD EPYC, Intel Xeon)."]}